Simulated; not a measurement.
{"formula": "Fr3IF2", "space_group": "Immm", "property": "band gap", "method": {"name": "HSE06, without phonons or spin–orbit coupling, but for the values that name the coupling", "program": "dft"}, "notes": ["The change that spin–orbit coupling makes to the gap is from HSE06 made self-consistent with it.", "Coordinates of k are in the reciprocal axes of the conventional cell.", "The remaining notes are on the crystal's structure and ground state.", "Nearly all the compounds of Fr from which the hull is built are copies of like elements' compounds, so a missing competing phase is likelier than usual."], "values": {"band_gap_eV": 4.74, "gap_type": "direct", "valence_top_at": "Γ", "conduction_bottom_at": "Γ", "least_direct_gap_eV": 4.74, "band_gap_with_spin_orbit_eV": 4.36, "least_direct_gap_with_spin_orbit_eV": 4.36}, "structure": {"cell": {"a": 5.166, "b": 6.036, "c": 14.973}, "sites": [["Fr", "2a", 0, 0, 0], ["Fr", "4j", 0.5, 0, 0.2871], ["I", "2c", 0.5, 0.5, 0], ["F", "4i", 0, 0, 0.1935]], "relaxed_in": "r²SCAN+rVV10", "starting_structure": "a guess, made by putting other elements into another crystal's structure, with its cell estimated from like compounds, by learned potentials and a fit to DFT's volumes"}, "ground_state": {"method": "r²SCAN+rVV10", "program": "dft", "energy_above_hull_meV_per_atom": 30, "band_gap_eV": 4.16, "band_gap_with_spin_orbit_eV": 3.84, "magnetic_order": "none"}, "notes_on_the_results": {"notes": ["The valence bands are as high at the zone-boundary point k = (0, 0, 1), to within 0.01 eV."], "on_the_method": {"known_error": "In our tests on ten ionic halides to which it gave 4 to 6 eV, HSE06 was 1.1 to 2.6 eV narrower than the measured band gap."}}, "run_times": {"this_property": ["HSE06 single point with band energies (6 atoms, 32 k-points, bands at 4 k-points): 19 s on 16 vCPUs (Intel Xeon).", "HSE06 single point (6 atoms, 32 k-points): 15 s on 16 vCPUs (Intel Xeon).", "HSE06+SOC single point (6 atoms, 32 k-points): 3.3 min on 32 vCPUs (Intel Xeon).", "Together these used 1.9 vCPU-hours."]}}